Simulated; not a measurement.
{"material": "amorphous Si oxynitride with 21% N", "nominal_atomic_percent": {"N": 13.53, "O": 50.89, "Si": 35.59}, "how_its_cells_were_made": "The learned potential PET-MAD-S 1.6 cooled 6 melts of about 103 atoms (starting temperature 4000 to 4400 K) at 88 to 96 K/ps, with its pressure corrected to DFT's, to 45% of their starting temperature, and then to 300 K in a few ps. VASP, in r²SCAN+rVV10 without spin, then relaxed each glass's atoms and volume at 0 K. Springs kept the hot anions from pairing. So fast a quench leaves more disorder than a real glass has, and the composition may really crystallise or unmix.", "cell": "Number 2 of 6. One cell's values scatter about the glass's.", "atoms_in_the_cell": {"N": 14, "O": 53, "Si": 37}, "structure": {"method": "A learned potential's quench, last relaxed in r²SCAN+rVV10 by our DFT code.", "cubic_cell_side_angstrom": 11.461, "positions_angstrom": {"N": [[3.9, 9.04, 2.26], [10.73, 8.26, 1.38], [0.72, 5.42, 7.76], [0.62, 10.34, 2.47], [10.79, 0.88, 2.69], [10.41, 3.34, 7.01], [2.94, 9.3, 5.13], [7.1, 4.3, 0.85], [4.36, 7.18, 3.84], [10.35, 10.75, 0.13], [3.29, 4.64, 7.23], [3.16, 4.15, 9.86], [7.65, 3.1, 6.29], [8.85, 0.93, 6.46]], "O": [[11.2, 8.08, 7.93], [1.26, 3.86, 0.39], [8.34, 5.25, 5.12], [2.37, 7.17, 6.65], [10.6, 10.78, 5.0], [7.26, 5.41, 7.65], [3.92, 8.83, 7.99], [5.77, 5.24, 5.49], [1.44, 0.22, 4.67], [7.57, 1.86, 11.15], [7.29, 1.49, 8.61], [5.84, 2.46, 1.75], [2.2, 0.31, 9.54], [11.33, 10.71, 8.91], [1.33, 3.69, 5.64], [0.01, 5.81, 1.54], [3.32, 10.89, 0.31], [8.07, 10.38, 4.98], [8.51, 2.19, 2.1], [3.9, 2.65, 5.51], [8.19, 7.78, 5.15], [2.86, 6.75, 9.15], [3.99, 4.28, 0.97], [8.39, 8.77, 2.79], [9.69, 2.59, 4.44], [1.81, 10.14, 7.14], [1.9, 9.17, 9.51], [9.98, 6.6, 3.56], [1.8, 8.75, 0.67], [5.55, 4.94, 2.94], [9.84, 4.48, 0.14], [1.52, 2.8, 8.05], [6.27, 7.66, 1.66], [10.44, 6.59, 6.03], [10.84, 3.44, 2.24], [9.02, 10.34, 9.31], [8.31, 8.85, 0.23], [8.44, 3.71, 9.38], [9.65, 6.02, 8.48], [9.75, 1.44, 9.82], [1.53, 7.91, 3.17], [7.92, 5.96, 10.3], [0.98, 0.74, 0.38], [4.09, 2.15, 8.07], [9.56, 9.68, 7.06], [3.17, 2.01, 0.04], [8.71, 6.53, 1.32], [4.04, 8.54, 10.84], [5.9, 1.02, 6.46], [3.55, 0.23, 6.28], [6.15, 9.11, 3.89], [3.32, 4.9, 4.44], [10.32, 8.47, 10.08]], "Si": [[2.41, 10.86, 5.62], [3.04, 8.3, 3.67], [7.71, 9.02, 4.26], [9.28, 10.84, 5.97], [2.92, 3.96, 5.69], [3.33, 9.31, 0.67], [7.33, 1.57, 6.97], [10.9, 6.51, 7.58], [10.3, 6.77, 2.02], [5.28, 8.23, 2.84], [9.93, 9.07, 0.05], [11.38, 11.46, 1.33], [8.36, 5.19, 0.19], [9.92, 2.31, 2.9], [9.25, 6.55, 5.0], [2.89, 8.66, 6.73], [11.3, 4.31, 0.98], [2.87, 3.63, 11.36], [10.05, 11.35, 10.0], [5.47, 4.08, 1.58], [3.04, 3.38, 8.45], [7.18, 4.72, 6.15], [2.35, 5.93, 7.81], [7.33, 2.59, 1.1], [8.26, 2.15, 9.7], [7.82, 8.02, 1.49], [8.32, 5.25, 8.87], [10.16, 9.25, 8.55], [3.26, 8.27, 9.43], [4.78, 5.55, 4.23], [0.08, 11.28, 3.8], [4.4, 1.57, 6.6], [2.45, 0.64, 11.16], [1.51, 10.54, 8.8], [0.52, 3.74, 7.12], [9.35, 2.6, 6.03], [0.82, 8.76, 1.95]]}}, "density": {"method": "The volume that VASP's r²SCAN+rVV10 gave after the learned potential's quench.", "known_error": "It was 4% from the measured density (root mean square) in 45 oxide glasses and dense films.", "g_per_cm3": 2.3}, "thermal_conductivity": {"method": "Calculated by the harmonic theory of Allen and Feldman, in r²SCAN+rVV10 without spin, by our plane-wave PAW DFT code. That relaxed the cell's atoms again at its volume, to 0.003 eV/Å, and found its force constants by perturbation theory, at 500 eV and Γ. They were interpolated to 4×4×4 wavevectors, with the long-ranged forces of the Born charges. A mode's diffusivity sums its couplings to the others by the heat flux, and we gave that sum's delta function a Gaussian's standard deviation of 1.5 meV, which is four spacings of the lower half of the modes. The modes have Bose–Einstein statistics, and the structure is frozen at every temperature. Anharmonicity, the long free paths of sound waves, any electrons' heat and a film's interfaces are left out.", "known_error": "It usually reads low, and it failed its check on films. For about 55 bulk oxide glasses at room temperature, it gave a median 0.8 of the measured value, and 0.65 to 1.1 for eight in ten. About a quarter of those were measured as diffusivities, which we multiplied by our own heat capacities. For 19 oxide and nitride films the median was 0.8 too, but that range was 0.5 to 1.6, and it predicted the changes between one laboratory's films no better than assuming none. In–Zn and In–Ga–Zn oxides read 0.45 to 0.75, and no oxide of Hf or Zr could be checked. Other temperatures are nearly unchecked, and the cold values can be much lower still, as Si₃N₄'s was at 100 K.", "at_300_k_w_per_m_k": 0.92, "along_x_y_and_z_at_300_k_w_per_m_k": [0.849, 0.824, 1.09], "by_temperature_w_per_m_k": {"100 K": 0.42, "150 K": 0.606, "200 K": 0.742, "250 K": 0.843, "300 K": 0.92, "400 K": 1.03, "500 K": 1.09, "600 K": 1.14}}, "dielectric_response": {"method": "Perturbation theory in r²SCAN+rVV10 by our DFT code, on a shifted 2×2×2 mesh, with the ions' part from the harmonic modes at Γ. One soft mode can dominate that part in a cell.", "known_error": "These weren't themselves checked against measurements. In 356 oxide cells both constants were a median 2% above those of a method in VASP, whose static constant erred by about 25% against measured oxides. That one was 1.6 to 1.8 times too high for five of nine films with much La or Zr, and only 0.4 to 0.6 of the four highest measured constants, those of Nb₂O₅, SrTa₂O₆, LaLuO₃ and a bismuth borate.", "electronic_dielectric_constant": 2.4, "static_dielectric_constant": 4.46, "mean_born_charges_e": {"N": -2.01, "O": -1.68, "Si": 3.16}}, "run_times": ["r²SCAN+rVV10 relaxation, perturbation theory with a field and Allen–Feldman sums in our DFT code (104 atoms): 502 s on 16 vCPUs (AMD EPYC)."]}